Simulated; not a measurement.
{"step": "MoF6* → MoF5* + F*", "covered_by": "Si*, 21 in the cell, or 16.9 a nm²", "face": "tetragonal MoSi₂(112)", "about": "Part of a network of reactions for the thermal atomic layer deposition of MoSi2 on itself. The slab was cut from the crystal at rev-vdW-DF2's lattice (a = 3.215, c = 7.867 Å), and is 8.3 Å thick, with its lowest 57% of atoms held and Si outermost. In rev-vdW-DF2 it had the lowest surface energy of 19 endings of 9 low-index faces that aren't polar, each in its smallest cell, at chemical potentials midway between those of the film's equilibria with its two neighbouring solids. In rev-vdW-DF2's tests of this slab with Cl, CO and an adatom, a finer k-mesh than the energies' moved an energy of adsorption by up to 0.02 eV (1.8%), a wider cell (where the site was the same) by 0.03 eV (2.3%), and more held layers by 0.09 eV (7.4%), where the percentages are of those energies' mean size. Its outer atoms shift off their symmetric places, in patterns that lie within 0.02 eV a cell of one another. The film is taken to be this form of the crystal, though it may grow in another, or be amorphous.", "method": "Plane-wave PAW DFT in our DFT code. rev-vdW-DF2 made the structures and vibrations, from starts that learned potentials proposed, and r²SCAN+rVV10, optB88-vdW and RPBE are single points on those structures. optB88-vdW is close kin to rev-vdW-DF2, so their agreement shows little. RPBE has no dispersion, so it binds large fragments too weakly, to the slab and to each other. A star marks what is adsorbed. Energies are electronic, with no zero-point energy unless they say so. PET-MAD ran with D3 dispersion. The slab is Mo24Si60, with its lowest 48 atoms held, in a cell of 1.24 nm² by 30 Å, with a dipole correction. Its k-mesh is 2×2 shifted for structures and 3×3 for energies, which are extrapolated from a Gaussian smearing of 0.2 eV. Each energy had a search for lower electronic states. rev-vdW-DF2's also tested for a magnet, and the other methods have spin only where it found one. In a bond or a structure the slab's atoms are marked (s) and the layer's (l), and z is from the slab's highest atom under the layer alone. Atoms count as bonded within 1.22 times the sum of their covalent radii plus 0.1 Å, and hollows of different stacking aren't told apart. Wavenumbers are with the slab held still, so by the reduced mass the stretch of a bond to one of its atoms is too low, by up to about half where that atom is much the lighter. The layer is held still too, so the stretch of a heavy atom's bond to one of its light atoms can be several times too low. The layer serves as the surface. Its atoms stay near their places in the lowest arrangement found in which all touch the slab, and none of the slab's moves by over about 1.8 Å. Each energy is taken against that layer alone. Whatever the equation names is added to the whole layer. Whether such a layer would form, or last at a process's temperature, isn't tested here. Each reactant and product is at its lowest found, in a cell of its own with the whole layer. But MoF6* was sought by landing the free molecule, so a lower form may lie behind a barrier. A path may pass through such a form, and the values still count from the given one.", "the_layer_alone_in_rev-vdW-DF2": {"copies_by_their_bonds": {"Si to 1 Si": 10, "Si to 1 Mo and 2 Si": 5, "Si to 1 Mo and 3 Si": 2, "no bond to the slab": 2, "Si to 1 Mo and 1 Si": 1, "Si to 1 Mo and 4 Si": 1}, "contacts_of_bonding_length_between_copies": {"Si–Si": 33}, "it_rebuilds_the_face": "It moves atoms of the slab by up to about 1.6 Å."}, "search": "The learned potential PET-MAD began 18 scans and 40 guesses with the bonds half made, and refined the lowest. DFT tried 4 of its lowest paths, and a lower one may exist. Moves between sites are taken to be faster than the step.", "known_errors": ["Against 15 barriers of small molecules on Ru, Rh, Ir and NiAl, derived from measurements (three are those of functionals that match molecular beams, one of them RPBE), the mean absolute error was 0.41 eV (46% of the mean size) in rev-vdW-DF2, 0.50 (55%) in r²SCAN+rVV10, 0.35 (39%) in optB88-vdW and 0.16 (18%) in RPBE. On average rev-vdW-DF2 put the 7 from the gas 0.56 eV (77%) too low, the 5 splittings on the surface 0.29 eV (31%) too low and the 3 recombinations 0.28 eV (22%) too high. In rev-vdW-DF2, 29 differences between them of over 0.2 eV (0.87 on average) were 58% off, and 86% had the right sign. So rev-vdW-DF2 missed our pass mark (0.2 eV and 25%, with differences under 50% off and 85% right in sign). RPBE met it. Trends between faces are barely tested. No measured case had a halogen, a precursor or a large ligand, or was on Mo or a silicide.", "In all 26 whole reactions that were checked against tabulated enthalpies (of metal halides, carbonyls and RuO₄), all four methods put the way from the gaseous precursor to the film too far uphill, by a mean 1.6 to 1.9 eV a molecule (47% to 57% of the mean size). Their spread doesn't show this error, and how it's shared among the steps is unknown.", "That check is of clean faces. Among spectators only two values were checked, water's binding among O on Ru and CO's barrier to burning among O on Rh (with 0.44 of a layer, against the measured 0.5), and the mean absolute error was 0.18 eV (20% of the mean size) in rev-vdW-DF2, 0.33 (37%) in r²SCAN+rVV10, 0.18 (21%) in optB88-vdW and 0.27 (30%) in RPBE. These are too few for a pass.", "A lower arrangement may exist. A fragment that is no step's reactant has seldom had such a start.", "Of 161 random states and tops on covered faces, a search twice as long from another seed found one lower by over 0.1 eV for 29 (18%), by 1.12 eV at most, and only a higher one for 25. It found one for 1 of the 2 that had none.", "In 14 random cases with no spin in the narrower cells, VASP's r²SCAN+rVV10 gave the saddles' heights over their two ends within 0.008 eV of this program's on average (1.0% of their mean size), and 0.04 eV at worst."], "outcome": "On the lowest proposed path DFT couldn't converge this step's saddle, so the barrier is only an estimate, which may be too high or too low. The top is no stationary point: DFT relaxed it with its reacting coordinates held where PET-MAD's path was highest, and with springs on any other bond within the adsorbate that was about to part. ", "top_above_the_reactants_eV": {"clean": {"r²SCAN+rVV10": 0.43, "optB88-vdW": 0.35, "RPBE": 0.4}}, "top_above_the_free_molecule_eV": {"clean": {"r²SCAN+rVV10": -2.73, "optB88-vdW": -2.34, "RPBE": -1.52}}, "top_above_the_products_eV": {"clean": {"r²SCAN+rVV10": 1.87, "optB88-vdW": 1.49, "RPBE": 1.28}}, "reaction_energy_eV": {"covered": {"rev-vdW-DF2": -0.62, "r²SCAN+rVV10": -0.47, "optB88-vdW": -0.59, "RPBE": -0.24, "range": "0.38 eV, 79% of their mean size (0.15 eV without RPBE)", "signs": "agree"}, "clean": {"rev-vdW-DF2": -1.19, "r²SCAN+rVV10": -1.44, "optB88-vdW": -1.14, "RPBE": -0.88}}, "in_rev-vdW-DF2": {"apart": {"MoF6*": "F to 1 Si (×2)", "MoF5*": "Mo to 2 Si; F to 1 Si", "F*": "F to 1 Si"}, "at_the_top": {"bonds_to_the_slab_Å": {"F2–Si(l)": [1.63], "F7–Si(l)": [1.73]}, "own_bonds_Å": {"Mo1–F3": 1.86, "Mo1–F4": 1.88, "Mo1–F5": 1.85, "Mo1–F6": 1.88, "Mo1–F7": 2.23}, "bader_charge_e": -1.67, "bader_charges_e": {"Mo1": 2.41, "F2": -0.86, "F3": -0.58, "F4": -0.63, "F5": -0.57, "F6": -0.59, "F7": -0.85}, "work_function_eV": {"the_layer_alone": 4.62, "with_it": 5.56}, "moment_of_the_cell_μB": 1.87, "wavenumbers_cm-1": "4i 18 42 63 70 93 124 138 143 143 162 164 187 192 270 441 593 614 645 662 688", "structure_Å": "Mo1 0.00 0.00 6.26; F2 2.98 0.89 4.71; F3 -1.50 -1.09 6.23; F4 0.04 1.29 4.89; F5 1.51 -0.56 7.16; F6 -0.63 1.20 7.57; F7 0.73 -1.39 4.67; Si(l) 2.65 0.72 3.12; Si(l) 1.06 -1.14 2.99"}}, "notes": ["MoF6* is taken as it lands from the gas, with no full bond from its Mo to the slab. A form with one may be much lower, and may be the one in which it lands on another face.", "On the clean face, the saddle's mode hardly changes the reacting Mo–F distance, so it's mainly another motion, such as a turn, a slide or an approach to the slab.", "Past the top further bonds part, to give MoF4* + 2 F*, so the path doesn't end at the equation's products.", "Where a top lies below the reactants or the products, the barrier is only the rise to the higher of those."], "doubts": ["Some of these results are doubtful; see the notes after them."], "notes_on_the_results": {"doubts": ["In MoF6* on the clean face one Mo–F bond is 2.40 Å, against another's 1.86, so that ligand has nearly left.", "MoF5* moves distant atoms of the slab or the layer by up to 0.58 Å, so its energy may include a change of the face itself.", "In rev-vdW-DF2 3 of 5 starts of MoF5* didn't stay as they were. The lowest of those became MoF4* + F*, 0.78 eV below the given state, which may be short-lived.", "In MoF5* one Mo–F bond is 2.48 Å, against another's 1.88, so that ligand has nearly left.", "F* moves distant atoms of the slab or the layer by up to 0.57 Å, so its energy may include a change of the face itself.", "The top moves an atom of the slab or the layer by 0.78 Å, so it doesn't simply lie on the face as that was cut.", "The top is taken against the reactant's rearranged layer too."]}, "run_times": ["a search for a fragment's layers with the learned potential PET-MAD (113 atoms): 2,237 s on 16 vCPUs (AMD EPYC).", "anneals by molecular dynamics, and relaxations with a learned potential, and not DFT (105 atoms): 147 s on one shared H100.", "relaxations with a learned potential, and not DFT (105 atoms): 1 s on one shared H100.", "rev-vdW-DF2 relaxation of a slab in our DFT code, 5 runs (105 atoms): 83 to 173 s each on 16 vCPUs (AMD EPYC, Intel Xeon).", "rev-vdW-DF2 single point on a slab in our DFT code, with a search for lower electronic states, 5 runs (105 atoms): 31 to 846 s each on 16 vCPUs (AMD EPYC, Intel Xeon).", "a search for a fragment's poses with the learned potential PET-MAD (112 atoms): 1,075 s on 16 vCPUs (AMD EPYC).", "a search for a step's saddles with the learned potential PET-MAD (112 atoms): 1,870 s on 16 vCPUs (Intel Xeon).", "rev-vdW-DF2 search for a saddle and its ends in our DFT code, with the learned potential PET-MAD choosing the steps (112 atoms): 6,963 s on 16 vCPUs (AMD EPYC).", "r²SCAN+rVV10 single point on a slab in our DFT code, with a search for lower electronic states, 2 runs (105 atoms): 158 to 295 s each on 16 vCPUs (AMD EPYC, Intel Xeon).", "optB88-vdW single point on a slab in our DFT code, with a search for lower electronic states, 2 runs (105 atoms): 49 to 58 s each on 16 vCPUs (AMD EPYC).", "RPBE single point on a slab in our DFT code, with a search for lower electronic states, 2 runs (105 atoms): 70 to 73 s each on 16 vCPUs (AMD EPYC, Intel Xeon).", "rev-vdW-DF2 single point on a slab in our DFT code, with a search for lower electronic states (112 atoms): 437 s on 32 vCPUs (Intel Xeon).", "r²SCAN+rVV10 single point on a slab in our DFT code, with a search for lower electronic states (112 atoms): 828 s on 32 vCPUs (Intel Xeon).", "optB88-vdW single point on a slab in our DFT code, with a search for lower electronic states (112 atoms): 356 s on 32 vCPUs (Intel Xeon).", "RPBE single point on a slab in our DFT code, with a search for lower electronic states (112 atoms): 382 s on 32 vCPUs (Intel Xeon).", "rev-vdW-DF2 force constants of an adsorbate by finite differences in our DFT code, 2 runs (112 atoms): 542 to 861 s each on 16 vCPUs (AMD EPYC, Intel Xeon)."]}